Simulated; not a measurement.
{"formula": "Al", "space_group": "Fm-3m", "property": "sound speeds, the Debye temperature, and rough estimates of the thermal conductivity", "method": {"name": "Christoffel's equation for sound, starting from the crystal as relaxed in r²SCAN+D3", "program": "dft", "run_in": "r²SCAN+D3", "by_quantity": ["Debye temperature, longitudinal speed of sound, transverse speed of sound: r²SCAN+D3, from the elastic constants"], "in_general": "The elastic constants, from strained cells in the ground state's own method, give the speeds and the Debye temperature. Cahill's model gives the conductivity of a glass, and Slack's formula a rough one for the crystal, with no scattering calculated and the anharmonicity guessed from Poisson's ratio. In our test on 51 measured crystals, with r²SCAN's elastic constants, Slack's was typically off by a factor of 2.6, either way. The ground state's own program gives the stresses. Our own scripts fit the elastic constants to them, and apply the published formulas."}, "values": {"longitudinal_sound_speed_of_a_polycrystal_in_km/s": 7.5, "shear_sound_speed_of_a_polycrystal_in_km/s": 4.07, "Debye_mean_of_the_sound_speeds_in_km/s": 4.54, "highest_sound_speed_in_any_direction_in_km/s": 7.65, "lowest_sound_speed_in_any_direction_in_km/s": 3.79, "acoustic_impedance_of_a_polycrystal_in_MRayl": 21.5, "Debye_temperature_from_the_elastic_constants_in_K": 541, "least_lattice_thermal_conductivity_at_300_K_by_Cahill's_model_in_W/(m_K)": 1.13, "lattice_thermal_conductivity_at_300_K_by_Slack's_formula_in_W/(m_K)": null}, "structure": {"cell": {"a": 3.967}, "sites": [["Al", "4a", 0, 0, 0]], "relaxed_in": "r²SCAN+D3", "starting_structure": "a measured one from the Crystallography Open Database"}, "notes_on_the_results": {"notes": ["Sound, from the elastic constants by the DFT code's r²SCAN+D3: in a polycrystal 7.50 km/s lengthwise and 4.07 in shear, from a bulk modulus of 98.1 GPa, a shear modulus of 47.6 GPa and a density of 2.87 g/cm³. Its acoustic impedance is 21.5 MRayl.", "The three waves' speeds in km/s are 7.30, 4.27 and 4.27 along a. Over all directions they range from 3.79 to 7.65.", "Debye temperature: 541 K, from a mean speed of 4.54 km/s, which is over the single crystal's directions and weights the slowest waves most.", "Cahill's model gives 1.13 W/(m K) at 300 K for the conductivity that its lattice would have as a glass, which is roughly the least that it could have.", "In r²SCAN+D3 it is a metal, whose electrons carry and scatter heat, so Slack's estimate is left out."]}, "run_times": {"this_calculation": ["r²SCAN+D3 relaxation in a fixed cell for the elastic constants, 2 runs (1 atom, 29×29×29 k-mesh, 1 step): 4 to 5 s each on 16 vCPUs (AMD EPYC)."]}}